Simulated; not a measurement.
{"formula": "Sc4PtGa3", "space_group": "Pmm2", "property": "plasma frequency and Fermi velocity", "method": {"name": "r²SCAN", "program": "The DFT code and BoltzTraP2 26.3.1", "known_error": "In our tests on 28 metals, its plasma frequencies missed the measured ones by 13% in the median and were mostly too high, most of all in the magnets Fe and FeSn, at 1.7 and 2.6 times the measured."}, "notes": ["BoltzTraP2 interpolated the bands from 240 irreducible k-points. The sums over the Fermi surface are at 300 K, without spin–orbit coupling. The plasma frequency is Drude's, unscreened. All electrons are taken to have one mean free path λ, which isn't calculated. Correlations that make electrons heavier are left out."], "values": {"plasma_frequency_eV": 3.06, "rms_fermi_velocity_1e5_m_per_s": 3.47, "resistivity_times_mean_free_path_1e-16_ohm_m2": 20.0, "lowest_plasma_frequency_eV": 1.62, "highest_plasma_frequency_eV": 4.56, "resistivity_times_mean_free_path_along_best_axis_1e-16_ohm_m2": 9.85, "resistivity_times_mean_free_path_along_worst_axis_1e-16_ohm_m2": 54.7}, "structure": {"cell": {"a": 3.542, "b": 4.175, "c": 10.446}, "sites": [["Sc", "1a", 0, 0, 0], ["Sc", "1b", 0, 0.5, 0.3064], ["Sc", "1c", 0.5, 0, 0.5221], ["Sc", "1d", 0.5, 0.5, 0.7984], ["Pt", "1a", 0, 0, 0.7379], ["Ga", "1b", 0, 0.5, 0.5732], ["Ga", "1c", 0.5, 0, 0.2335], ["Ga", "1d", 0.5, 0.5, 0.0802]], "relaxed_in": "r²SCAN", "starting_structure": "a calculated one from the Open Quantum Materials Database"}, "ground_state": {"method": "r²SCAN", "program": "dft", "energy_above_hull_meV_per_atom": 20, "magnetic_order": "none"}, "notes_on_the_results": {"notes": ["The plasma frequency is 4.56 eV along a, 2.16 along b and 1.62 along c, with a root mean square of 3.06. On their own k-mesh, these sums have 0.58 states per eV and atom at the Fermi level.", "The resistivity times λ is 9.85 × 10⁻¹⁶ Ω m² along a, 33.0 along b and 54.7 along c, with a harmonic mean of 20.0."]}, "run_times": {"this_property": ["r²SCAN single point with band energies (8 atoms, 294 k-points, bands at 100 k-points): 43 s on 4 vCPUs (AMD EPYC).", "r²SCAN single point with band energies, 2 runs (8 atoms, 294 k-points): 14 s (bands at 240 k-points) and 19 s (bands at 320 k-points) on 16 vCPUs (AMD EPYC).", "BoltzTraP2, band interpolation and Boltzmann transport, 2 runs (8 atoms, 7 bands): 6 s (100 irreducible k-points) and 7 s (240 irreducible k-points) on 4 vCPUs (Intel Xeon).", "Together these used 13 vCPU-minutes."]}}